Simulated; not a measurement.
{"step": "Ti(CH3)Cl3* → Ti(CH2)Cl3* + H*", "covered_by": "C2H5*, 9 in the cell, or 6.6 a nm²", "face": "γ-TiAl(110)", "about": "Part of a network of reactions for the thermal atomic layer deposition of TiAl on itself. The slab was cut from the crystal at rev-vdW-DF2's lattice (a = 2.808, c = 4.064 Å), and is 8.4 Å thick, with its lowest 57% of atoms held and Al outermost. Its indices are those of the usual four-atom cell, whose a is √2 times that one. In rev-vdW-DF2 it had the lowest surface energy, by only 1 to 3%, of 8 endings of 5 low-index faces that aren't polar, each in its smallest cell, at chemical potentials midway between those of the film's equilibria with its two neighbouring solids. In rev-vdW-DF2's tests of this slab with Cl, CO and an adatom, a finer k-mesh than the energies' moved an energy of adsorption by up to 0.02 eV (1.3%), a wider cell (where the site was the same) by 0.02 eV (1.4%), and more held layers by 0.09 eV (6.0%), where the percentages are of those energies' mean size. The film is taken to be this form of the crystal, though it may grow in another, or be amorphous. The clean slab has no moment in rev-vdW-DF2, but r²SCAN+rVV10 has a magnetic state that is 5 meV an atom lower, which isn't used.", "method": "Plane-wave PAW DFT in our DFT code. rev-vdW-DF2 made the structures and vibrations, from starts that learned potentials proposed, and r²SCAN+rVV10, optB88-vdW and RPBE are single points on those structures. optB88-vdW is close kin to rev-vdW-DF2, so their agreement shows little. RPBE has no dispersion, so it binds large fragments too weakly, to the slab and to each other. A star marks what is adsorbed. Energies are electronic, with no zero-point energy unless they say so. PET-MAD ran with D3 dispersion. The slab is Al48Ti36, with its lowest 48 atoms held, in a cell of 1.37 nm² by 30 Å, with a dipole correction. Its k-mesh is 2×2 shifted for structures and 3×3 for energies, which are extrapolated from a Gaussian smearing of 0.2 eV. Each energy had a search for lower electronic states. rev-vdW-DF2's also tested for a magnet, and the other methods have spin only where it found one. In a bond or a structure the slab's atoms are marked (s) and the layer's (l), and z is from the slab's highest atom under the layer alone. Atoms count as bonded within 1.22 times the sum of their covalent radii plus 0.1 Å, and hollows of different stacking aren't told apart. Wavenumbers are with the slab held still, so by the reduced mass the stretch of a bond to one of its atoms is too low, by up to about half where that atom is much the lighter. The layer is held still too, so the stretch of a heavy atom's bond to one of its light atoms can be several times too low. The layer's copies are spectators, and whatever the equation names is added to them. Every structure has that same count, which stay whole on the slab but are arranged anew, and its energy is taken against the layer alone, as its own search arranged it, which needn't be the lowest way. What is added can squeeze the spectators into the rest of a small cell, which can cost more than on a wide face at this coverage. Only a metal atom that is added, bare or in a complex, may bond to spectators, and not if one of its ligands is their like. Any other bond to one counts as another species, and so as another step. Whether such a layer would form, or last at a process's temperature, isn't tested here. Each reactant and product is at its lowest found, in a cell of its own with the whole layer. But Ti(CH3)Cl3* was sought by landing the free molecule, so a lower form may lie behind a barrier. A path may pass through such a form, and the values still count from the given one.", "the_layer_alone_in_rev-vdW-DF2": {"copies_by_their_bonds": {"C to 1 Al": 7, "C to 1 Al and 2 Ti; H to 1 Ti (×2)": 2}, "it_rebuilds_the_face": "It moves atoms of the slab by up to about 1.4 Å."}, "search": "The learned potential PET-MAD began 18 scans and 40 guesses with the bonds half made, tried tops in 112 further arrangements of the spectators, and refined the lowest. DFT tried 3 of its lowest paths, and a lower one may exist. Moves between sites, of the spectators too, are taken to be faster than the step.", "known_errors": ["Against 15 barriers of small molecules on Ru, Rh, Ir and NiAl, derived from measurements (three are those of functionals that match molecular beams, one of them RPBE), the mean absolute error was 0.41 eV (46% of the mean size) in rev-vdW-DF2, 0.50 (55%) in r²SCAN+rVV10, 0.35 (39%) in optB88-vdW and 0.16 (18%) in RPBE. On average rev-vdW-DF2 put the 7 from the gas 0.56 eV (77%) too low, the 5 splittings on the surface 0.29 eV (31%) too low and the 3 recombinations 0.28 eV (22%) too high. In rev-vdW-DF2, 29 differences between them of over 0.2 eV (0.87 on average) were 58% off, and 86% had the right sign. So rev-vdW-DF2 missed our pass mark (0.2 eV and 25%, with differences under 50% off and 85% right in sign). RPBE met it. Trends between faces are barely tested. No measured case had a halogen, a precursor or a large ligand, or was on Mo or a silicide.", "In all 26 whole reactions that were checked against tabulated enthalpies (of metal halides, carbonyls and RuO₄), all four methods put the way from the gaseous precursor to the film too far uphill, by a mean 1.6 to 1.9 eV a molecule (47% to 57% of the mean size). Their spread doesn't show this error, and how it's shared among the steps is unknown.", "That check is of clean faces. Among spectators only two values were checked, water's binding among O on Ru and CO's barrier to burning among O on Rh (with 0.44 of a layer, against the measured 0.5), and the mean absolute error was 0.18 eV (20% of the mean size) in rev-vdW-DF2, 0.33 (37%) in r²SCAN+rVV10, 0.18 (21%) in optB88-vdW and 0.27 (30%) in RPBE. These are too few for a pass.", "A lower arrangement may exist. A fragment that is no step's reactant has seldom had such a start.", "Of 161 random states and tops on covered faces, a search twice as long from another seed found one lower by over 0.1 eV for 29 (18%), by 1.12 eV at most, and only a higher one for 25. It found one for 1 of the 2 that had none.", "In 14 random cases with no spin in the narrower cells, VASP's r²SCAN+rVV10 gave the saddles' heights over their two ends within 0.008 eV of this program's on average (1.0% of their mean size), and 0.04 eV at worst."], "outcome": "The top is a saddle that was converged on DFT's forces, with a negative curvature along its mode. DFT relaxations from its two sides gave the structures before and after it. Those could stop at 0.05 eV/Å, so either may be a shelf and no true minimum.", "top_above_the_reactants_eV": {"covered": {"rev-vdW-DF2": 2.75, "r²SCAN+rVV10": 2.85, "optB88-vdW": 2.87, "RPBE": 3.66, "range": "0.91 eV, 30% of their mean size (0.12 eV without RPBE)"}, "clean": {"rev-vdW-DF2": 1.41, "r²SCAN+rVV10": 1.47, "optB88-vdW": 1.42, "RPBE": 1.46}}, "top_above_the_free_molecule_eV": {"covered": {"rev-vdW-DF2": 2.28, "r²SCAN+rVV10": 2.37, "optB88-vdW": 2.22, "RPBE": 3.93, "range": "1.71 eV, 63% of their mean size (0.15 eV without RPBE)", "signs": "agree"}, "clean": {"rev-vdW-DF2": -0.95, "r²SCAN+rVV10": -1.04, "optB88-vdW": -0.97, "RPBE": 0.33}}, "rise_of_the_top_from_the_clean_face_eV": {"rev-vdW-DF2": 3.23, "r²SCAN+rVV10": 3.41, "optB88-vdW": 3.19, "RPBE": 3.6, "range": "0.41 eV, 12% of their mean size (0.22 eV without RPBE)", "signs": "agree"}, "rates": {"about": "By transition-state theory, at kT/h over the highest in free energy of the top and the two sides, with no tunnelling, diffusion or count of equivalent paths. Where two fragments meet, a constant is per site, and is to be multiplied by both coverages. The adsorbate's atoms vibrate harmonically on a rigid slab, with imaginary modes and those under 50 cm⁻¹ raised to that, which understates the entropy of what is loosely bound. They leave out the layer's own vibrations and the entropy of its arrangements. The products apart have no energy here, so no rise to them is counted.", "°C": [200, 300, 400], "forward": {"rev-vdW-DF2_zero_point_change_to_the_top_eV": -0.16, "rev-vdW-DF2_prefactor_over_the_top_at_300_°C_per_s": "4.5e+11", "log10_rate_constant_per_s": {"rev-vdW-DF2": [-15.9, -11.1, -7.7], "r²SCAN+rVV10": [-17.0, -12.0, -8.4], "optB88-vdW": [-17.2, -12.2, -8.6], "RPBE": [-25.6, -19.1, -14.5], "range": [9.7, 8.0, 6.8], "range_without_RPBE": [1.3, 1.1, 0.9]}}, "from_the_gas": {"about": "Of an ideal gas that is trapped at every collision, and then either leaves or takes this step, on 15 sites a nm². It assumes a free way to where the path begins, which may be a ready hole in the layer, so the real chance may be orders of magnitude lower.", "collisions_per_site_and_s_at_10_Pa": [6200.0, 5600.0, 5200.0], "log10_chance_per_collision_if_the_way_in_is_free": {"rev-vdW-DF2": [-27.8, -23.6, -20.7], "r²SCAN+rVV10": [-28.7, -24.4, -21.3], "optB88-vdW": [-27.2, -23.1, -20.2], "RPBE": [-45.3, -38.1, -33.0], "range": [18.1, 15.0, 12.8], "range_without_RPBE": [1.5, 1.3, 1.1]}}}, "in_rev-vdW-DF2": {"apart": {"Ti(CH3)Cl3*": "it lies clear of the slab"}, "along_the_path": {"before": {"eV_against_the_top_on_the_structures_mesh": -2.53, "parting_C2–H3_Å": 1.1, "bonded": "it lies clear of the slab"}, "top": {"eV_against_the_top_on_the_structures_mesh": 0.0, "parting_C2–H3_Å": 2.14, "bonded": "H to 1 Al"}, "after": {"eV_against_the_top_on_the_structures_mesh": -0.18, "parting_C2–H3_Å": 3.33, "bonded": "H to 1 Al"}}, "at_the_top": {"bonds_to_the_slab_Å": {"H3–Al(s)": [1.72]}, "own_bonds_Å": {"Ti1–C2": 1.95, "C2–H4": 1.1, "C2–H5": 1.1, "Ti1–Cl6": 2.23, "Ti1–Cl7": 2.22, "Ti1–Cl8": 2.24}, "bader_charge_e": -0.94, "bader_charges_e": {"Ti1": 1.83, "C2": -0.56, "H3": -0.52, "H4": 0.03, "H5": 0.02, "Cl6": -0.57, "Cl7": -0.56, "Cl8": -0.6}, "work_function_eV": {"the_layer_alone": 4.17, "with_it": 5.26}, "wavenumbers_cm-1": "127i 25 29 37 68 77 101 111 123 170 216 321 349 409 451 489 509 602 707 770 1126 1242 2977 3081", "to_the_nearest_spectators_Å": ["H4–H(l) 1.81", "H3–H(l) 2.05", "H5–H(l) 2.16"], "structure_Å": "Ti1 0.00 0.00 4.57; C2 -1.17 0.72 3.19; H3 -0.90 0.70 1.07; H4 -1.26 1.82 3.14; H5 -2.13 0.22 3.00; Cl6 1.76 1.36 4.76; Cl7 -1.26 -0.02 6.40; Cl8 0.49 -2.11 3.99; Al(s) -0.39 0.91 -0.56; H(l) -0.83 2.85 1.72; H(l) -2.92 1.00 1.25; H(l) -2.42 -1.69 2.04"}}, "notes": ["Ti(CH3)Cl3* is bound differently on the clean face (Ti to 4 Al and 1 Ti; C to 1 Al; Cl to 1 Al (×3)), so the two faces' values are of unlike states.", "The two faces' tops are bound in unlike ways, so their difference includes a change of path.", "In RPBE the reactant lies above the free molecule at this structure, so barriers and rates from that state mean little there."], "doubts": ["Some of these results are doubtful; see the notes after them."], "notes_on_the_results": {"doubts": ["Ti(CH3)Cl3*, with the layer, moves an atom of the slab by about 1.37 Å, so it doesn't simply lie on the face as that was cut.", "In rev-vdW-DF2 1 of 5 starts of Ti(CH3)Cl3* didn't stay as they were. The lowest of those became Ti(CH3)Cl2* + Cl*, 1.53 eV above the given state, which may be short-lived.", "The top, with the layer, moves an atom of the slab by about 1.46 Å, so it doesn't simply lie on the face as that was cut."]}, "run_times": ["a search for a fragment's layers with the learned potential PET-MAD (182 atoms): 8,131 s on 16 vCPUs (AMD EPYC).", "anneals by molecular dynamics, and relaxations with a learned potential, and not DFT (147 atoms): 135 s on one shared H100.", "relaxations with a learned potential, and not DFT (147 atoms): 2 s on one shared H100.", "rev-vdW-DF2 relaxation of a slab in our DFT code, 5 runs (147 atoms): 289 to 528 s each on 16 vCPUs (AMD EPYC, Intel Xeon).", "rev-vdW-DF2 single point on a slab in our DFT code, with a search for lower electronic states, 4 runs (147 to 155 atoms): 71 to 1,519 s each on 16 vCPUs (AMD EPYC, Intel Xeon).", "a search for a fragment's poses with the learned potential PET-MAD (92 atoms): 930 s on 16 vCPUs (AMD EPYC).", "a search for a step's saddles with the learned potential PET-MAD, 2 runs (92 to 155 atoms): 965 to 4,056 s each on 16 vCPUs (AMD EPYC, Intel Xeon).", "a search for a fragment's poses among spectators with the learned potential PET-MAD (155 atoms): 4,380 s on 16 vCPUs (AMD EPYC).", "rev-vdW-DF2 search for a saddle and its ends in our DFT code, with the learned potential PET-MAD choosing the steps (155 atoms): 4,443 s on 16 vCPUs (Intel Xeon).", "r²SCAN+rVV10 single point on a slab in our DFT code, with a search for lower electronic states, 2 runs (147 to 155 atoms): 250 to 363 s each on 16 vCPUs (Intel Xeon).", "optB88-vdW single point on a slab in our DFT code, with a search for lower electronic states, 2 runs (147 to 155 atoms): 160 to 200 s each on 16 vCPUs (Intel Xeon).", "RPBE single point on a slab in our DFT code, with a search for lower electronic states, 2 runs (147 to 155 atoms): 67 to 110 s each on 16 vCPUs (Intel Xeon).", "rev-vdW-DF2 force constants of an adsorbate by finite differences in our DFT code, 2 runs (155 atoms): 670 to 1,090 s each on 16 vCPUs (Intel Xeon)."]}